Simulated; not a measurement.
{"formula": "Rb2CuHgCl6", "space_group": "I4/mmm", "property": "orbital make-up of the electronic states", "method": {"name": "r²SCAN+U+rVV10 (U = 3 eV on Cu), with Löwdin's projections of the states", "program": "our DFT code", "known_error": "In our tests on eleven compounds of Cr to Ni, VASP's U, which acts on other orbitals than our DFT code's, gave the d states 1 to 9 points more of the valence edge, in one made the lowest empty state another band's, and moved the d states' centre up by up to 0.4 eV and the anion's p down by up to 0.6 in the five where those were compared, while another choice of orbitals often changes a share by 10 to 60% of itself."}, "notes": ["Our DFT code projects the states on free atoms' orbitals, made orthogonal by Löwdin's method, and our own script averages over energy, so counts and shares are approximate.", "A shell's centre is the mean energy of the middle 80% of its filled states, over all its element's atoms, and its marks are the means around their 10% and 90% points. Its count includes its share of the bonds, so a formally empty shell has one too.", "Energies are from the valence-band top, and states are counted down to −12 eV, or −17 for Rb 4p, Hg 5d and Cl 3p. A shell may have gaps between its marks, so its centre is a mean and needn't be a level. Weight in a distant band can pull a mark far out, and the centre too.", "The U lowers the filled states of the shell that it acts on and raises the empty ones, so these figures depend on its size.", "The shares of the highest filled and the lowest empty state are means over any states that are degenerate with them. Those within 0.3 eV can differ, since a flatter band nearby can outweigh that state.", "The rest of the states lies in shells that aren't named, such as most elements' outer s, or in no orbital, as between the atoms. Most metals' empty p shells aren't projected on, so their neighbours' counts and shares take in part of that weight.", "These states are calculated without spin–orbit coupling, which would split Hg 5d and Rb 4p.", "The remaining notes are on the crystal's structure and ground state.", "In our tests on five chlorides and bromides, the gap in r²SCAN with a U was up to 1.5 eV too narrow.", "r²SCAN+U+rVV10 can choose the wrong magnetic order, or give one to a crystal that really has none."], "caution": "The crystal's structure or ground state is in some doubt; see the notes after the results.", "values": {"filled_shells": {"Rb 4p": {"electrons_per_atom": 6.0, "centre_eV": -9.36, "lower_mark_eV": -9.4, "upper_mark_eV": -9.3}, "Cu 3d": {"electrons_per_atom": 9.4, "centre_eV": -3.47, "lower_mark_eV": -4.7, "upper_mark_eV": -1.6}, "Hg 5d": {"electrons_per_atom": 9.9, "centre_eV": -5.99, "lower_mark_eV": -6.7, "upper_mark_eV": -4.0}, "Cl 3p": {"electrons_per_atom": 5.6, "centre_eV": -2.02, "lower_mark_eV": -4.5, "upper_mark_eV": -0.9}}, "shares_within_0.3_eV_of_the_valence_band_top_percent": {"Cl 3p": 78, "Cu 3d": 14, "Hg 5d": 6, "the rest": 2}, "shares_within_0.3_eV_of_the_conduction_band_bottom_percent": {"Cu 3d": 47, "Cl 3p": 46, "Hg 5d": 3, "the rest": 5}, "shares_of_the_highest_filled_state_percent": {"Cl 3p": 76, "Cu 3d": 12, "Hg 5d": 9, "the rest": 2}, "shares_of_the_lowest_empty_state_percent": {"Cl 3p": 45, "Cu 3d": 44, "Hg 5d": 4, "the rest": 8}}, "structure": {"cell": {"a": 7.206, "c": 10.306}, "sites": [["Rb", "4d", 0, 0.5, 0.25], ["Cu", "2a", 0, 0, 0], ["Hg", "2b", 0, 0, 0.5], ["Cl", "4e", 0, 0, 0.2685], ["Cl", "8h", 0.2243, 0.2243, 0]], "relaxed_in": "r²SCAN+U+rVV10 (U = 3 eV on Cu)", "starting_structure": "a calculated one, made by putting other elements into a structure from the Materials Project or the Crystallography Open Database and relaxing it with the learned potential PET-OMat"}, "ground_state": {"method": "r²SCAN+U+rVV10", "program": "our DFT code", "energy_above_hull_meV_per_atom": 10, "magnetic_order": "antiferromagnetic"}, "notes_on_the_results": {"notes": ["The highest energy at which Rb 4p holds most of the states is −9.31 eV, and the next band begins 2.40 eV above that.", "The remaining notes are on the crystal's structure and ground state.", "The electrons with a U may settle in several states, and this is the lowest that a search found in this cell."]}, "run_times": {"this_property": ["Our DFT code, r²SCAN+U+rVV10 single point with density of states (20 atoms, 5×5×5 k-mesh, 10×10×10 k-mesh for the density of states, spin-polarised): 4.2 min on 16 vCPUs (Intel Xeon)."]}}